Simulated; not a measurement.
{"formula": "Ba2BiSb", "space_group": "Amm2", "property": "orbital make-up of the electronic states", "method": {"name": "r²SCAN+rVV10, with Löwdin's projections of the states", "program": "our DFT code", "known_error": "In our tests on 61 crystals, our DFT code and VASP agreed within 0.05 eV on a centre and 1 point on a share nine times in ten, but another choice of orbitals often changes a share by 10 to 60% of itself, and typically moves a centre by 0.1 eV, or by 0.3 for an early metal's d and 0.7 for a metal's p."}, "notes": ["Our DFT code projects the states on free atoms' orbitals, made orthogonal by Löwdin's method, and our own script averages over energy, so counts and shares are approximate.", "A shell's centre is the mean energy of the middle 80% of its filled states, over all its element's atoms, and its marks are the means around their 10% and 90% points. Its count includes its share of the bonds, so a formally empty shell has one too.", "Energies are from the Fermi level, and states are counted down to −17 eV. A shell may have gaps between its marks, so its centre is a mean and needn't be a level. Weight in a distant band can pull a mark far out, and the centre too.", "Densities of states are of both spins, and are converged to about 5%, except beside narrow peaks and in dips. Those at the Fermi level are averaged over about 0.1 eV, so beside a steep edge they take in its tail.", "The rest of the states lies in shells that aren't named, such as most elements' outer s, or in no orbital, as between the atoms. Most metals' empty p shells aren't projected on, so their neighbours' counts and shares take in part of that weight.", "The empty d shell of Ba is projected on for the shares, and not for the counts.", "The d shell of Ba is wide enough to take in part of the neighbours' states, so its weight at the Fermi level can be too high.", "These states are calculated without spin–orbit coupling, which would split Ba 5p, Bi 6p and Sb 5p."], "values": {"filled_shells": {"Ba 5p": {"electrons_per_atom": 6.0, "centre_eV": -14.01, "lower_mark_eV": -14.4, "upper_mark_eV": -13.7}, "Bi 6s": {"electrons_per_atom": 1.8, "centre_eV": -10.3, "lower_mark_eV": -11.4, "upper_mark_eV": -9.3}, "Bi 6p": {"electrons_per_atom": 4.4, "centre_eV": -1.76, "lower_mark_eV": -3.6, "upper_mark_eV": -0.6}, "Sb 5s": {"electrons_per_atom": 1.8, "centre_eV": -8.81, "lower_mark_eV": -10.0, "upper_mark_eV": -7.3}, "Sb 5p": {"electrons_per_atom": 4.4, "centre_eV": -1.99, "lower_mark_eV": -4.0, "upper_mark_eV": -0.7}}, "states_at_the_fermi_level_per_eV_per_atom": 0.25, "mean_states_per_eV_per_atom_in_ranges_from_the_fermi_level": {"−1.5 to 0 eV": 0.63, "−0.3 to 0 eV": 0.26, "0 to 0.3 eV": 0.28, "0 to 1.5 eV": 0.45}, "shares_at_the_fermi_level_percent": {"Bi 6p": 44, "Ba 5d": 25, "Sb 5p": 21, "Bi 6s": 3, "Sb 5s": 1, "the rest": 6}, "states_at_the_fermi_level_per_eV_per_atom_of_its_element": {"Ba 5d": 0.13, "Bi 6s": 0.031, "Bi 6p": 0.45, "Sb 5s": 0.013, "Sb 5p": 0.21}}, "structure": {"cell": {"a": 7.31, "b": 4.83, "c": 18.382}, "sites": [["Ba", "2a", 0, 0, 0], ["Ba", "2a", 0, 0, 0.2465], ["Ba", "2b", 0.5, 0, 0.0443], ["Ba", "2b", 0.5, 0, 0.7908], ["Bi", "4c", 0.2884, 0, 0.4047], ["Sb", "4c", 0.199, 0, 0.6352]], "relaxed_in": "r²SCAN+rVV10", "starting_structure": "a calculated one from the Alexandria database"}, "ground_state": {"method": "r²SCAN+rVV10", "program": "our DFT code", "energy_above_hull_meV_per_atom": 73, "magnetic_order": "none"}, "notes_on_the_results": {"notes": ["Within 1.5 eV of the Fermi level the density of states, per eV and atom and averaged over about 0.1 eV, is highest (0.89) at −1.35 eV. Within 1.5 eV of the Fermi level it is lowest (0.22) at −0.10 eV.", "The remaining notes are on the crystal's structure and ground state.", "Spin–orbit coupling takes the ground state's density of states at the Fermi level from 0.25 to 0.31 per eV per atom."]}, "run_times": {"this_property": ["Our DFT code, r²SCAN+rVV10 single point with density of states, 2 runs (8 atoms, 320 k-points, 1,764-point k-mesh for the density of states): 88 s to 1.7 min each on 16 vCPUs (AMD EPYC).", "Of these, the runs added for the analysis of the shells (methods run: r²SCAN+rVV10) used 23 vCPU-minutes.", "Of these, the runs added for the analysis of the Fermi level (methods run: r²SCAN+rVV10) used 27 vCPU-minutes.", "A calculation may also rest on runs that weren't added for it."]}}